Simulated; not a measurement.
{"formula": "Na2ZnSn2S6", "space_group": "Fdd2", "property": "relaxed structure and ground state", "method": {"name": "BLYP", "program": "dft", "in_general": "The crystal is relaxed with density functional theory in a plane-wave PAW code, using BLYP, a GGA functional, with spin. DFT starts from a learned potential's guess (PET-MAD or PET-OMat) where that lies near the starting structure, and from the starting structure too where the guess goes far. A few collinear magnetic orders are tried wherever a moment survives, and the relaxation keeps the starting symmetry unless such an order lowers it. All this is at 0 K, for perfectly ordered crystals, without zero-point energy, spin–orbit coupling, a Hubbard U or long-range dispersion forces."}, "structure": {"cell": {"a": 13.401, "b": 24.831, "c": 7.542}, "sites": [["Na", "16b", 0.0799, 0.2057, 0], ["Zn", "8a", 0, 0, 0.2462], ["Sn", "16b", 0.1197, 0.1132, 0.516], ["S", "16b", 0.0477, 0.4252, 0.5645], ["S", "16b", 0.0603, 0.3674, 0.0739], ["S", "16b", 0.1051, 0.2704, 0.676]], "relaxed_in": "BLYP", "starting_structure": "a measured one from the Crystallography Open Database", "before_relaxation": {"space_group": "Fdd2", "cell": {"a": 12.951, "b": 23.58, "c": 7.285}, "sites": [["Na", "16b", 0.0803, 0.2028, 0], ["Zn", "8a", 0, 0, 0.2381], ["Sn", "16b", 0.1234, 0.1115, 0.511], ["S", "16b", 0.0374, 0.4209, 0.5546], ["S", "16b", 0.0545, 0.364, 0.0696], ["S", "16b", 0.1035, 0.266, 0.6728]]}}, "values": {"volume_Å3_per_atom": 28.52, "density_g_per_cm3": 2.86, "formation_energy_eV_per_atom": -0.753, "band_gap_eV": 1.46, "least_direct_gap_eV": 1.46, "magnetic_order": "none"}, "measured": ["Measured at an unlisted temperature: a = 12.951 Å, b = 23.580 Å and c = 7.285 Å (Yohannan and Vidyasagar, Journal of Solid State Chemistry, 2016; COD 1561496). The relaxed volume is 12.8% larger. In the measured cell, the relaxed fractional coordinates put every atom within 0.18 Å of its measured place."], "notes_on_the_results": {"notes": ["Relaxed Na₂ZnSn₂S₆: space group Fdd2, 22 atoms in the primitive cell, 28.52 Å³ per atom, 2.86 g/cm³", "Neighbours: Na has 4 S at 2.87 to 2.98 Å [NaS₄, with angles of 84 to 142°]. Zn has 4 S (2 at 2.40 and 2 at 2.42 Å) [ZnS₄ tetrahedron, angles 106 to 112°]. Sn has 4 S (2 at 2.43, 1 at 2.50 and 1 at 2.51 Å) [SnS₄ tetrahedron, angles 101 to 115°]. S1 has 1 Zn at 2.40 Å, 1 Sn at 2.43 Å (Zn–S–Sn 105°) and 1 Na at 2.98 Å. S2 has 2 Sn at 2.50 and 2.51 Å (102° apart) and 1 Na at 2.96 Å. S3 has 1 Zn at 2.42 Å, 1 Sn at 2.43 Å (Zn–S–Sn 104°) and 2 Na at 2.87 and 2.94 Å. The shortest Zn–Sn distance is 3.82 Å, Na–Sn 3.86 Å and Sn–Sn 3.89 Å.", "Formation energy: −0.753 eV per atom, from bcc Na (space group Im-3m), hcp Zn (space group P6_3/mmc), grey Sn (space group Fd-3m) and orthorhombic S₈ (space group Fddd).", "Magnetism: no moments survive from a start with parallel spins.", "Band gap (BLYP): 1.46 eV, direct, at Γ."]}, "run_times": {"this_calculation": ["BLYP single point, 2 runs (22 atoms): 25 s (20 k-points, spin-polarised) and 25 s (75 k-points) on 4 vCPUs (AMD EPYC).", "BLYP relaxation (22 atoms, 20 k-points, 8 steps): 34 s on 4 vCPUs (AMD EPYC).", "BLYP single point with band energies (22 atoms, 15 k-points, bands at 27 k-points): 49 s on 16 vCPUs (Intel Xeon).", "BLYP single point with band energies, 2 runs (22 atoms, 15 k-points): 13 s (bands at 8 k-points) and 13 s (bands at 7 k-points) on 4 vCPUs (AMD EPYC).", "Together these used 20 vCPU-minutes."]}}